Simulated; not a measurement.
{"formula": "Ba3MnPu2O9", "space_group": "P321", "property": "electric field gradients and quadrupole couplings", "method": {"name": "r²SCAN+U (U = 1.7 eV on Mn and 1 eV on Pu)", "program": "dft", "known_error": "In our tests on 74 crystals, none a known magnet or with a U, 83 quadrupole couplings lay typically 10% from the measured ones, but small ones can be far off, and in four salts with nearly degenerate d orbitals Fe's Mössbauer splittings were mostly 1.6 to 3 times too large."}, "notes": ["The gradients are for atoms at rest. Vzz is the tensor's principal value of largest size. A coupling is the size of eQVzz/h, for the isotope's tabulated quadrupole moment Q (Stone, IAEA, INDC(NDS)-0833, 2021). A site's number counts its element's sites in the structure's order.", "Spin–orbit coupling is left out, which can move the gradients at and beside Pu. In our tests it moved some heavy elements' by next to nothing, and Bi's in Bi₂Se₃ by over half.", "The gradients are those of the magnetic state, whose order, uneven filling of the orbitals or slight distortion can give a site a gradient or an asymmetry that the structure's symmetry forbids. Where it makes a site's atoms differ, the largest is given. An NQR line leaves out the hyperfine field of that order, which would split it.", "The remaining notes are on the crystal's structure and ground state.", "In our tests on oxides, the gap in r²SCAN with a U missed measured ones by 0.5 eV on average, and was about as often too wide as too narrow.", "r²SCAN+U can choose the wrong magnetic order, or give one to a crystal that really has none."], "caution": "The crystal's structure or ground state is in some doubt; see the notes after the results.", "structure": {"cell": {"a": 6.019, "c": 7.424}, "sites": [["Ba", "1a", 0, 0, 0], ["Ba", "2d", "1/3", "2/3", 0.347], ["Mn", "1b", 0, 0, 0.5], ["Pu", "2d", "1/3", "2/3", 0.8248], ["O", "3e", 0.52, 0, 0], ["O", "6g", 0.1596, 0.3332, 0.6644]], "relaxed_in": "r²SCAN+U (U = 1.7 eV on Mn and 1 eV on Pu)", "starting_structure": "a calculated one from the Alexandria database"}, "values": {"sites": {"Ba1": {"Vzz_1e21_V_per_m2": -2.22, "asymmetry": 0.0, "isotope": "137Ba", "quadrupole_coupling_size_MHz": 12.6, "highest_NQR_line_MHz": 6.32}, "Ba2": {"Vzz_1e21_V_per_m2": 2.31, "asymmetry": 0.0, "isotope": "137Ba", "quadrupole_coupling_size_MHz": 13.2, "highest_NQR_line_MHz": 6.59}, "Mn": {"Vzz_1e21_V_per_m2": 0.2, "asymmetry": 0.0, "Vzz_axis": "along c", "isotope": "55Mn", "quadrupole_coupling_size_MHz": 1.62, "highest_NQR_line_MHz": 0.486}, "Pu": {"Vzz_1e21_V_per_m2": null}, "O1": {"Vzz_1e21_V_per_m2": 2.85, "asymmetry": 0.12, "isotope": "17O", "quadrupole_coupling_size_MHz": 1.76, "highest_NQR_line_MHz": 0.527}, "O2": {"Vzz_1e21_V_per_m2": 3.65, "asymmetry": 0.13, "isotope": "17O", "quadrupole_coupling_size_MHz": 2.26, "highest_NQR_line_MHz": 0.676}}}, "ground_state": {"method": "r²SCAN+U", "program": "dft", "energy_above_hull_meV_per_atom": 56, "magnetic_order": "antiferromagnetic"}, "notes_on_the_results": {"notes": ["In 10²¹ V/m², Vzz comes out as −7.07 (asymmetry 0.00) at Pu. That isn't given as a value, since the f shell may be partly filled, and this calculation can't be relied on for which of its orbitals are filled.", "By Löwdin's projections, Mn's d orbitals hold 5.13 electrons, and dxy + dx²−y² − (dxz + dyz)/2 − dz² is 0.00, with z along the axis of Vzz. These counts move charge from anions to cations, so they compare only between sites with like neighbours, and to about 0.03 electron. A positive imbalance makes Vzz more positive, but uneven p orbitals, which aren't counted, often outweigh it.", "The remaining notes are on the crystal's structure and ground state.", "The crystal's relaxation began in space group P-3m1 with 15 atoms in the primitive cell, and didn't keep that symmetry.", "The ground state's moments on plutonium are the spins alone, without the orbital moments that spin–orbit coupling brings. The real moments on plutonium, and their order, may be quite different, or they may vanish.", "The electrons with a U may settle in several states, and this is the lowest that a search found in this cell. An order of f orbitals can distort a crystal far more here than it really does."]}, "run_times": {"this_property": ["r²SCAN+U single point with electric field gradients (30 atoms, 72 k-points, spin-polarised): 77 s on 16 vCPUs (Intel Xeon).", "r²SCAN+U single point (30 atoms, 72 k-points, spin-polarised): 52 s on 16 vCPUs (AMD EPYC).", "Together these used 34 vCPU-minutes."]}}